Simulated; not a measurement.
{"fragment": "cyclo[C(CHCH)CCCHCH]", "formula": "C7H4", "face": "NiAl(100)", "about": "Part of a network of reactions for the thermal atomic layer deposition of NiAl on itself. The slab was cut from the crystal at rev-vdW-DF2's lattice (a = 2.881 Å), and is 8.6 Å thick, with its lowest 57% of atoms held and Al outermost. In rev-vdW-DF2 its surface energy is 26% above that of the lowest face that was tried, (110), at chemical potentials midway between those of the film's equilibria with its two neighbouring solids. In rev-vdW-DF2's tests of this slab with Cl, CO and an adatom, a finer k-mesh than the energies' moved an energy of adsorption by up to 0.02 eV (1.4%), a wider cell (where the site was the same) by 0.007 eV (0.4%), and more held layers by 0.03 eV (1.9%), where the percentages are of those energies' mean size.", "method": "Plane-wave PAW DFT. rev-vdW-DF2 made the structures and vibrations, from starts that learned potentials proposed, and r²SCAN+rVV10, optB88-vdW and RPBE are single points on those structures. optB88-vdW is close kin to rev-vdW-DF2, so their agreement shows little, and RPBE has no dispersion, so it binds large fragments too weakly. A star marks what is adsorbed. Each fragment is alone in its cell on a clean face, where a film that grows is crowded and rough. Energies are electronic, with no zero-point energy unless they say so. The slab is Al48Ni36, with its lowest 48 atoms held, in a cell of 1.00 nm² by 27.5 Å, with a dipole correction. Its k-mesh is 2×2 shifted for structures and 3×3 shifted for energies, which are extrapolated from a Gaussian smearing of 0.2 eV. Each energy had a search for lower electronic states. rev-vdW-DF2's also tested for a magnet, and the other methods have spin only where it found one. Free molecules and solids were relaxed in rev-vdW-DF2 too, in cells and meshes of their own, and each method has one cutoff for them and the slab. Atoms count as bonded within 1.22 times the sum of their covalent radii plus 0.1 Å, and hollows of different stacking aren't told apart. Wavenumbers are with the slab held still, so by the reduced mass the stretch of a bond to one of its atoms is too low, by up to about half where that atom is much the lighter.", "search": "The learned potential PET-MAD relaxed 112 starts, which were made by docking it at random sites. It then tried 96 changes to the lowest. Another learned potential relaxed 144 more starts. DFT relaxed 3 of the proposed structures.", "known_errors": ["Against 9 binding energies of H, O and small molecules on Ru, Rh and Ir, derived from measurements, the mean absolute error was 0.33 eV (29% of the mean size) in rev-vdW-DF2, 0.49 (43%) in r²SCAN+rVV10, 0.33 (29%) in optB88-vdW and 0.29 (25%) in RPBE. In rev-vdW-DF2, all of them were too strong. RPBE's error is mostly that of NH₃ and two alkanes, which it binds too weakly or not at all. In rev-vdW-DF2, 7 differences between them of over 0.2 eV (0.61 on average) were 25% off, and 100% had the right sign. So rev-vdW-DF2 missed our pass mark (0.2 eV and 25%, with differences under 50% off and 85% right in sign). Trends between faces are barely tested. No measured case had a halogen, a precursor or a large ligand, or was on Mo or a compound.", "A random 75 early fragments were searched again, about three times as hard and from another seed. In rev-vdW-DF2 that found a state over 0.1 eV lower (3% of a mean formation energy) in 6 of them, by at most 0.8 eV. The larger ones among them had had about 50 to 65 starts on PET-MAD, where later ones have 112."], "first_starts_that_became_something_else_on_PET-MAD": {"cyclo[C(CHCH)CCCCH]* + H*": 3, "[C]1[CH][CH][C]2[CH][CH][C]12*": 1, "[C]1[C]2[CH][CH][C]1[CH][CH]2*": 1, "[C]1[C][C]2[CH][CH][CH]2[CH]1*": 1, "others": 3}, "formation_energy_eV": {"reaction": "7 CH4(g) → cyclo[C(CHCH)CCCHCH]* + 12 H2(g)", "rev-vdW-DF2": 6.71, "r²SCAN+rVV10": 7.78, "optB88-vdW": 6.49, "RPBE": 8.48, "range": "1.99 eV, 27% of their mean size (1.29 eV without RPBE)", "signs": "agree"}, "in_rev-vdW-DF2": {"bonded": "C to 2 Al (×3)", "bonds_to_the_slab_Å": {"C1–Al(s)": [2.14, 2.14], "C6–Al(s)": [2.02, 2.02], "C7–Al(s)": [2.17, 2.17]}, "own_bonds_Å": {"C1–C3": 1.42, "C3–C5": 1.42, "C5–C6": 1.44, "C6–C7": 1.5, "C7–C8": 1.44, "C5–C10": 1.43, "C8–C10": 1.39}, "bader_charge_e": -3.22, "bader_charges_e": {"C1": -1.05, "C3": -0.02, "C5": -0.03, "C6": -1.12, "C7": -0.99, "C8": -0.04, "C10": -0.04}, "work_function_eV": {"clean": 4.22, "with_it": 3.93}, "largest_move_of_a_slab_atom_Å": 0.33, "wavenumbers_cm-1": "71 147 168 219 273 281 298 339 396 527 582 639 689 763 801 827 898 932 976 994 1059 1110 1164 1189 1229 1326 1349 1410 1435 2924 3000 3083 3101", "structure_Å": "C1 0.00 0.00 1.81; H2 0.81 -0.54 2.32; C3 -0.87 0.58 2.76; H4 -0.62 0.41 3.82; C5 -2.05 1.36 2.57; C6 -2.61 1.74 1.30; C7 -3.84 2.56 1.54; C8 -3.94 2.62 2.98; H9 -4.73 3.15 3.52; C10 -2.89 1.92 3.58; H11 -2.74 1.82 4.65; Al(s) -0.56 -1.22 0.14; Al(s) 0.91 0.99 0.14; Al(s) -1.46 2.58 -0.14; Al(s) -2.94 0.35 -0.14; Al(s) -5.30 1.93 0.08; Al(s) -3.82 4.15 0.08"}, "run_times": ["a search for a fragment's poses with the learned potential PET-MAD (95 atoms): 948 s on 16 vCPUs (Intel Xeon).", "relaxations with a learned potential, and not DFT (95 atoms): 33 s on one shared H100.", "rev-vdW-DF2 relaxation of a slab, 4 runs (84 to 95 atoms): 53 to 162 s each on 16 vCPUs (AMD EPYC, Intel Xeon).", "rev-vdW-DF2 single point on a slab, with a search for lower electronic states, 3 runs (84 to 95 atoms): 37 to 359 s each on 16 vCPUs (AMD EPYC, Intel Xeon).", "r²SCAN+rVV10 single point on a slab, with a search for lower electronic states, 2 runs (84 to 95 atoms): 130 to 184 s each on 16 vCPUs (AMD EPYC, Intel Xeon).", "optB88-vdW single point on a slab, with a search for lower electronic states, 2 runs (84 to 95 atoms): 73 to 78 s each on 16 vCPUs (AMD EPYC, Intel Xeon).", "RPBE single point on a slab, with a search for lower electronic states, 2 runs (84 to 95 atoms): 38 to 44 s each on 16 vCPUs (AMD EPYC, Intel Xeon).", "rev-vdW-DF2 force constants of an adsorbate by finite differences in the DFT code, 2 runs (95 atoms): 349 to 1,674 s each on 16 vCPUs (AMD EPYC, Intel Xeon)."]}